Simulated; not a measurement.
{"formula": "TiCoIrGa", "space_group": "F-43m", "property": "Bader charges", "method": {"name": "r²SCAN, with Bader's analysis of the density", "program": "our DFT code", "known_error": "In our tests on over 100 crystals, our DFT code's and VASP's mean charges of an element differed by 0.01 e in the median, and by about 0.3 e at most, in perchlorates, where our DFT code's match a calculation with all the electrons."}, "notes": ["A Bader charge is not an oxidation state: in a salt it's usually smaller, and in an alloy it also counts how the atoms share the space.", "Our own script averages the atoms' charges, and gives any maximum of the density on a bond between two like atoms of a non-metal or metalloid to those atoms.", "Electrons between the atoms, as in an electride, count as an atom's unless the density has a maximum there.", "The values leave out spin–orbit coupling.", "The remaining notes are on the crystal's structure and ground state.", "r²SCAN can give a metal moments that are too large, or that the real one lacks, and can choose the wrong order."], "structure": {"cell": {"a": 6.001}, "sites": [["Ti", "4a", 0, 0, 0], ["Co", "4c", 0.25, 0.25, 0.25], ["Ir", "4d", 0.75, 0.75, 0.75], ["Ga", "4b", 0.5, 0.5, 0.5]], "relaxed_in": "r²SCAN", "starting_structure": "a calculated one from the Open Quantum Materials Database"}, "values": {"mean_charges_e": {"Ti": 1.49, "Co": -0.18, "Ir": -1.71, "Ga": 0.39}, "mean_basin_volumes_Å3": {"Ti": 8.9, "Co": 12.5, "Ir": 20.9, "Ga": 11.7}}, "ground_state": {"method": "r²SCAN", "program": "our DFT code", "energy_above_hull_meV_per_atom": 0, "magnetic_order": "antiferromagnetic"}, "run_times": {"this_property": ["Our DFT code, r²SCAN single point with Bader charges (8 atoms, 768 k-points, spin-polarised): 2.0 min on 4 vCPUs (AMD EPYC)."]}}